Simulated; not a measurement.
{"formula": "La2Pt4AgSb3", "space_group": "P-4m2", "property": "orbital make-up of the electronic states", "method": {"name": "r²SCAN, with Löwdin's projections of the states", "program": "our DFT code", "known_error": "In our tests on 61 crystals, our DFT code and VASP agreed within 0.05 eV on a centre and 1 point on a share nine times in ten, but another choice of orbitals often changes a share by 10 to 60% of itself, and typically moves a centre by 0.1 eV, or by 0.3 for an early metal's d and 0.7 for a metal's p."}, "notes": ["Our DFT code projects the states on free atoms' orbitals, made orthogonal by Löwdin's method, and our own script averages over energy, so counts and shares are approximate.", "A shell's centre is the mean energy of the middle 80% of its filled states, over all its element's atoms, and its marks are the means around their 10% and 90% points. Its count includes its share of the bonds, so a formally empty shell has one too.", "Energies are from the Fermi level, and states are counted down to −12 eV, or −17 for La 5d, Sb 5s and Sb 5p. A shell may have gaps between its marks, so its centre is a mean and needn't be a level. Weight in a distant band can pull a mark far out, and the centre too.", "Densities of states are of both spins, and are converged to about 5%, except beside narrow peaks and in dips. Those at the Fermi level are averaged over about 0.1 eV, so beside a steep edge they take in its tail.", "The rest of the states lies in shells that aren't named, such as most elements' outer s, or in no orbital, as between the atoms. Most metals' empty p shells aren't projected on, so their neighbours' counts and shares take in part of that weight.", "The d shell of La is wide enough to take in part of the neighbours' states, so its weight in the filled states and at the Fermi level can be too high.", "The f shell of La is empty in the free atom, so its count is mixed in from other states, and its weight in the filled states and at the Fermi level depends much on the projection.", "These states are calculated without spin–orbit coupling, which would split Pt 5d and Sb 5p."], "values": {"filled_shells": {"La 5d": {"electrons_per_atom": 2.1, "centre_eV": -2.65, "lower_mark_eV": -7.5, "upper_mark_eV": -0.3}, "La 4f": {"electrons_per_atom": 0.2, "centre_eV": -1.97, "lower_mark_eV": -5.2, "upper_mark_eV": -0.2}, "Pt 5d": {"electrons_per_atom": 9.1, "centre_eV": -3.52, "lower_mark_eV": -5.4, "upper_mark_eV": -1.6}, "Ag 4d": {"electrons_per_atom": 9.8, "centre_eV": -4.86, "lower_mark_eV": -5.8, "upper_mark_eV": -2.6}, "Sb 5s": {"electrons_per_atom": 1.5, "centre_eV": -10.4, "lower_mark_eV": -11.3, "upper_mark_eV": -4.5}, "Sb 5p": {"electrons_per_atom": 3.4, "centre_eV": -4.1, "lower_mark_eV": -6.3, "upper_mark_eV": -0.8}}, "states_at_the_fermi_level_per_eV_per_atom": 0.38, "mean_states_per_eV_per_atom_in_ranges_from_the_fermi_level": {"−1.5 to 0 eV": 0.55, "−0.3 to 0 eV": 0.47, "0 to 0.3 eV": 0.34, "0 to 1.5 eV": 0.42}, "shares_at_the_fermi_level_percent": {"La 5d": 30, "Pt 5d": 26, "Sb 5p": 23, "La 4f": 5, "Sb 5s": 2, "Ag 4d": 1, "the rest": 13}, "states_at_the_fermi_level_per_eV_per_atom_of_its_element": {"La 5d": 0.56, "La 4f": 0.097, "Pt 5d": 0.24, "Ag 4d": 0.049, "Sb 5s": 0.029, "Sb 5p": 0.29}}, "structure": {"cell": {"a": 4.62, "c": 10.497}, "sites": [["La", "2g", 0, 0.5, 0.2431], ["Pt", "1a", 0, 0, 0], ["Pt", "1b", 0.5, 0.5, 0], ["Pt", "2g", 0, 0.5, 0.6274], ["Ag", "1c", 0.5, 0.5, 0.5], ["Sb", "1d", 0, 0, 0.5], ["Sb", "2g", 0, 0.5, 0.8713]], "relaxed_in": "r²SCAN", "starting_structure": "a calculated one from the Alexandria database"}, "ground_state": {"method": "r²SCAN", "program": "our DFT code", "energy_above_hull_meV_per_atom": 33, "magnetic_order": "none"}, "notes_on_the_results": {"notes": ["Within 1.5 eV of the Fermi level the density of states, per eV and atom and averaged over about 0.1 eV, is highest (0.85) at −1.05 eV. It stays above half of that from −1.58 to −0.08 eV, which reaches beyond those 1.5 eV. Within 1.5 eV of the Fermi level it is lowest (0.33) at +0.20 eV."]}, "run_times": {"this_property": ["Our DFT code, r²SCAN single point with density of states (10 atoms, 256 k-points, 1,372-point k-mesh for the density of states): 37 s on 16 vCPUs (AMD EPYC)."]}}